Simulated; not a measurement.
{"formula": "Ba5Mg2Zn", "space_group": "Pbam", "property": "magnetic ground state among collinear orders", "method": {"name": "r²SCAN", "program": "dft", "known_error": "On metals with no moment on V to Ni or in an f shell in our tests, it told rightly whether a magnet has a net moment or is an antiferromagnet in 4 of 7, gave moments to 7 of 18 that have no magnetic order, and made weak magnets' moments several times too large. Its competing phases and elements may have used any of our builds. Put on one zero, their energies agreed within 0.13 meV per atom in nine of ten, but about one magnetic run in fifty ended in another state."}, "notes": ["The moments are spins alone, and a site's is that within a sphere whose radius is about 0.4 of its atom's shortest bond.", "A label such as Ba3 counts that element's sites, in the structure's order."], "caution": "Some of these results are doubtful; see the notes after them.", "structure": {"cell": {"a": 7.8, "b": 15.116, "c": 6.061}, "sites": [["Ba", "2a", 0, 0, 0], ["Ba", "4g", 0.1199, 0.2864, 0], ["Ba", "4h", 0.1599, 0.5974, 0.5], ["Mg", "4h", 0.1376, 0.8599, 0.5], ["Zn", "2c", 0, 0.5, 0]], "relaxed_in": "r²SCAN", "starting_structure": "a calculated one from the Alexandria database"}, "values": {"magnetic_order": "antiferromagnetic", "kind_of_order_is_decided_in_this_method": true, "net_moment_μB_per_formula_unit": 0.0, "site_moments_μB": {"Ba3": [0.06, -0.06], "Mg": [0.11, -0.11]}, "list_of_orders": [{"order": "the ground state's order", "energy_meV_per_magnetic_atom": -5.3}, {"order": "parallel spins", "energy_meV_per_magnetic_atom": 0}, {"order": "weak moments", "energy_meV_per_magnetic_atom": 2.4}, {"order": "no moments", "energy_meV_per_magnetic_atom": 10.1}]}, "ground_state": {"method": "r²SCAN", "program": "dft", "energy_above_hull_meV_per_atom": 44}, "notes_on_the_results": {"notes": ["By their coarse meshes of k-points, the list's energies can be several meV off.", "Spins are opposed in all of the Ba3–Mg pairs at 3.78 Å and in all of the Ba3–Ba3 pairs at 3.86 Å. The spins form (100) layers 1.6 to 2.3 Å apart, two up and two down. Only some starts reach its moments, and DFT often gives such a metal moments that the real one lacks, so this one's may not be real.", "This is the lowest state found from seven collinear starts. The list's distances and energies, per magnetic atom, are from rougher runs with fewer k-points, on the structure relaxed from parallel spins. With the two compared states relaxed and with the full k-points, this state lies 8.2 meV per magnetic atom below parallel spins. Most of the moment lies outside the spheres of the atoms that count as magnetic, so these energies aren't couplings between those atoms' spins. The atoms that count as magnetic here are 2/5 of the Ba and all of the Mg."]}}